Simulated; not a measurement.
{"material": "amorphous SiO₂/largely crystalline HfO₂ with an oxide layer of 50% In and 50% Sc", "family": "dipole layers between amorphous silica and largely crystalline hafnia", "design": {"dopant": "In", "codopant": "Sc", "share": 50}, "added_cations_1e14_per_cm2": {"In": 3.63, "Sc": 3.63}, "method": "Learned potentials made this structure. NEP89 quenched the two films, and PET-MAD relaxed them, and then, with every mass set to 25 u, melted the middle of the stack at 5000 K, held it at 3200 K for 4.5 ps, cooled it to 1400 K in 9 ps and then to 100 K, and relaxed it. r²SCAN at 500 eV (PAW, Γ point, dipole correction) then relaxed it for up to 12 steps, towards 0.12 eV/Å. Atoms tagged 0 stayed where the potentials put them, and those tagged 2 moved as one body. The undoped stacks' and crystalline oxides' values were calculated beforehand in the DFT code, with the same PAW files. A threshold shift is the vacuum step of a blank, which is the same stack with a layer of HfO₂, less this stack's.", "check_against_measurements": "This method missed its check: for six elements, differences between mean shifts were 0.32 V off, where 0.25 was allowed and predicting no change gives 0.44. That supports a large change's direction, and not its size. The other quantities are unchecked. No measured shift was compared for In. Measured with Sc alone, in other stacks: −0.05 V for a whole film of its oxide, with fixed charge taken out (Adachi et al., ECS Transactions 11(4), 157, 2007).", "limits": "There is no silicon channel, gate metal or fixed charge, and the layer was put at the interface by hand. The potentials have no explicit long-range electrostatics. PET-MAD's energies favour large dipoles more than r²SCAN's do, so it probably exaggerates differences between layers. The slab's free faces can set its gap. The melt's height is fixed by an assumed volume for each oxide, which the added thickness mostly repeats.", "note": "This is one small glass. Its step scatters from glass to glass by 0.6 to 1.2 V, depending on the layer, so only the mean of many is a prediction. A state's shares are as the DFT code divides it among the atoms, and another division would give other shares.", "zero_of_the_shifts": "The blank only adds HfO₂ to HfO₂, which should shift nothing, yet its vacuum step lies 0.26 ± 0.05 V from that of the stack with no layer, for an unknown cause. So the zero of these shifts is unsure by about that much, and those from the blank were mostly more negative than the measured ones. This layer's mean shift is negative from the blank and positive from the stack with no layer, so the calculation doesn't show which way it moves a threshold.", "threshold_shift_of_all_cells_V": {"mean": -0.08, "standard_error": 0.066, "cells": 127, "mean_from_the_stack_with_no_layer": 0.192}, "r2SCAN": {"vacuum_step_hafnia_less_silica_eV": 0.389, "slab_gap_eV": 3.209, "highest_filled_state_shares": {"O": 0.95, "Si": 0.0, "Hf": 0.05, "In": 0.0, "Sc": 0.0}, "lowest_empty_state_shares": {"O": 0.59, "Si": 0.32, "Hf": 0.0, "In": 0.05, "Sc": 0.04}, "threshold_shift_V": -1.273, "largest_force_left_eV_per_angstrom": 0.078, "dopants": {"In": {"effective_coordination_number": 5.0, "oxygen_bond_angstrom": 2.13, "share_of_its_oxygens_on_Si": 0.33, "share_of_its_oxygens_on_Hf": 0.56}, "Sc": {"effective_coordination_number": 4.15, "oxygen_bond_angstrom": 2.016, "share_of_its_oxygens_on_Si": 0.47, "share_of_its_oxygens_on_Hf": 0.4}}, "Si_O_Si_bridges": 39, "oxygens_on_one_Si": 17, "O_O_bonds": 0}, "structure_from_the_learned_potentials": {"cell_angstrom": [10.5, 10.5, 29.0], "elements": "O Si O O O O Si O O O Si O O Si O O Si Si Si O O Si O O O Si Si O Si O O O Si O O Si Si O O Si O Si O Si O O O O Si Si O O Si O O Si O O Si O O O O O O O Si O O O Si O O O Hf O O O O O Hf O O Hf O O Hf O O O Hf O O O Hf O O O Hf O Hf O O O O O O O O O O O Hf O O Hf Hf Hf O O Hf O O Hf Hf Hf Hf Hf Hf Hf O O O Hf Hf Hf O O O O O O Hf O O O In In O O O O In Sc In O Sc O O O Sc O Sc O", "tags": "01001000101100110111010010110011010010011000100000010010000101110110111111221222111211221221211221211122211212222211212222212122211111112111121211111111111111111111", "positions_angstrom": [[7.891, 5.193, 6.534], [9.17, 1.436, 10.971], [6.822, 0.282, 8.263], [1.609, 0.13, 8.214], [2.267, 1.245, 10.236], [0.536, 1.276, 6.092], [8.693, 3.921, 7.198], [8.406, 7.182, 8.235], [5.678, 10.061, 13.752], [0.491, 7.145, 8.127], [9.129, 4.627, 10.316], [7.844, 1.879, 10.07], [2.058, 3.404, 5.584], [9.74, 7.282, 9.173], [9.654, 6.188, 10.322], [7.006, 8.95, 10.195], [4.563, 2.6, 8.472], [4.955, 4.248, 16.725], [4.293, 6.49, 12.117], [0.385, 7.101, 12.745], [5.439, 8.671, 7.967], [8.444, 8.997, 10.974], [3.94, 5.146, 5.445], [1.858, 6.798, 5.854], [10.452, 3.907, 10.864], [4.308, 0.776, 6.143], [9.397, 7.426, 13.393], [1.113, 5.94, 17.807], [6.03, 9.64, 9.117], [7.02, 7.79, 6.061], [5.69, 2.185, 13.02], [3.815, 0.62, 12.17], [7.302, 1.797, 8.529], [9.663, 8.696, 9.922], [4.41, 7.724, 5.699], [0.564, 7.515, 6.531], [5.441, 8.561, 14.386], [9.622, 7.086, 5.903], [4.414, 2.258, 5.395], [3.797, 0.936, 10.615], [8.804, 10.45, 11.517], [1.221, 1.483, 9.016], [6.127, 2.892, 8.57], [3.434, 6.524, 6.181], [4.179, 6.997, 10.467], [3.928, 3.719, 7.518], [5.436, 10.142, 5.786], [4.317, 1.161, 7.735], [8.194, 6.815, 6.654], [3.628, 3.622, 5.929], [8.135, 2.38, 7.245], [6.395, 4.624, 15.914], [0.884, 2.815, 6.513], [3.536, 6.479, 7.791], [10.282, 1.406, 9.75], [1.424, 10.497, 6.592], [8.848, 4.271, 8.758], [2.868, 0.084, 5.856], [5.616, 8.594, 6.35], [7.792, 4.435, 11.172], [0.703, 9.109, 6.273], [9.645, 8.572, 14.534], [5.283, 5.263, 12.141], [4.754, 10.306, 9.922], [10.112, 3.799, 6.424], [4.374, 2.455, 10.124], [3.224, 6.305, 9.363], [1.507, 2.741, 8.029], [4.472, 7.766, 13.206], [8.404, 7.974, 12.212], [4.775, 0.93, 13.477], [2.109, 5.405, 9.924], [1.609, 6.579, 15.292], [4.553, 5.419, 17.722], [10.063, 0.626, 22.076], [8.316, 10.01, 21.789], [9.953, 8.391, 19.215], [6.564, 9.688, 23.601], [8.314, 7.286, 21.597], [8.311, 2.036, 21.589], [10.07, 4.662, 17.906], [8.513, 1.542, 17.826], [1.026, 3.36, 17.197], [4.813, 8.54, 23.178], [9.9, 5.936, 19.837], [4.993, 0.298, 18.018], [1.312, 8.542, 23.182], [1.312, 4.763, 21.791], [3.069, 0.784, 19.935], [4.812, 10.011, 21.786], [8.312, 3.287, 23.175], [8.098, 4.035, 18.436], [8.314, 4.761, 21.789], [3.792, 3.933, 15.692], [8.212, 7.144, 19.192], [3.064, 1.995, 23.545], [3.068, 7.246, 23.554], [10.428, 3.35, 19.475], [6.563, 5.875, 22.08], [8.166, 1.819, 15.08], [9.089, 10.065, 18.413], [1.845, 8.375, 18.116], [4.811, 4.763, 21.79], [6.56, 7.247, 23.549], [6.562, 1.995, 23.543], [2.947, 6.188, 19.997], [9.286, 2.22, 12.348], [4.809, 7.287, 21.594], [3.676, 1.134, 14.659], [4.811, 2.037, 21.589], [10.059, 1.994, 23.548], [1.312, 10.012, 21.789], [3.062, 0.626, 22.074], [1.31, 7.289, 21.599], [1.935, 9.236, 15.039], [8.564, 2.454, 19.627], [8.314, 8.539, 23.18], [7.681, 6.226, 15.802], [3.062, 9.688, 23.602], [1.309, 2.039, 21.592], [4.811, 3.287, 23.175], [10.064, 9.686, 23.605], [10.06, 7.244, 23.557], [1.14, 7.071, 19.453], [10.062, 5.877, 22.083], [1.639, 2.289, 19.018], [1.311, 3.29, 23.177], [6.565, 0.624, 22.074], [3.062, 5.878, 22.082], [6.063, 9.081, 17.422], [9.906, 0.786, 19.861], [5.603, 2.93, 17.526], [6.693, 1.481, 19.925], [7.606, 2.922, 16.627], [4.794, 6.515, 19.307], [4.85, 1.876, 19.27], [6.562, 4.436, 23.603], [4.627, 8.359, 18.795], [7.725, 9.856, 16.642], [3.303, 3.218, 19.144], [6.632, 6.064, 19.997], [10.062, 4.435, 23.605], [1.969, 0.609, 15.516], [3.061, 4.436, 23.605], [0.907, 4.04, 13.87], [9.077, 4.195, 16.035], [3.164, 9.822, 18.457], [0.514, 7.906, 16.483], [6.714, 7.624, 14.689], [2.089, 0.909, 17.496], [0.27, 1.227, 14.745], [10.316, 9.883, 16.808], [1.075, 5.117, 12.013], [9.76, 2.86, 14.129], [1.883, 4.565, 15.678], [2.802, 6.112, 12.605], [2.073, 7.677, 13.807], [7.463, 9.038, 19.107], [9.172, 6.636, 17.208], [8.821, 6.113, 14.129], [6.14, 3.565, 11.677], [4.772, 8.783, 15.842], [9.082, 10.431, 15.266], [6.753, 7.114, 17.54]]}, "structure_after_r2SCAN": {"cell_angstrom": [10.5, 10.5, 29.0], "elements": "O Si O O O O Si O O O Si O O Si O O Si Si Si O O Si O O O Si Si O Si O O O Si O O Si Si O O Si O Si O Si O O O O Si Si O O Si O O Si O O Si O O O O O O O Si O O O Si O O O Hf O O O O O Hf O O Hf O O Hf O O O Hf O O O Hf O O O Hf O Hf O O O O O O O O O O O Hf O O Hf Hf Hf O O Hf O O Hf Hf Hf Hf Hf Hf Hf O O O Hf Hf Hf O O O O O O Hf O O O In In O O O O In Sc In O Sc O O O Sc O Sc O", "tags": "01001000101100110111010010110011010010011000100000010010000101110110111111221222111211221221211221211122211212222211212222212122211111112111121211111111111111111111", "positions_angstrom": [[7.891, 5.193, 6.534], [9.198, 1.437, 10.909], [6.822, 0.282, 8.263], [1.609, 0.13, 8.214], [2.238, 1.218, 10.257], [0.536, 1.276, 6.092], [8.693, 3.921, 7.198], [8.406, 7.182, 8.235], [5.889, 9.993, 13.485], [0.491, 7.145, 8.127], [9.293, 4.605, 10.289], [7.815, 1.89, 10.076], [2.058, 3.404, 5.584], [9.74, 7.282, 9.173], [9.718, 6.187, 10.3], [7.025, 8.974, 10.188], [4.563, 2.6, 8.472], [5.229, 4.21, 16.292], [4.536, 6.399, 11.966], [0.655, 7.143, 12.409], [5.439, 8.671, 7.967], [8.488, 9.031, 10.913], [3.94, 5.146, 5.445], [1.858, 6.798, 5.854], [10.676, 3.909, 10.67], [4.308, 0.776, 6.143], [9.688, 7.39, 13.127], [1.477, 5.741, 17.404], [6.03, 9.64, 9.117], [7.02, 7.79, 6.061], [5.879, 2.072, 12.805], [3.845, 0.595, 12.152], [7.302, 1.797, 8.529], [9.67, 8.745, 9.824], [4.41, 7.724, 5.699], [0.564, 7.515, 6.531], [5.72, 8.488, 14.126], [9.622, 7.086, 5.903], [4.414, 2.258, 5.395], [3.787, 0.928, 10.606], [8.841, 10.471, 11.499], [1.221, 1.483, 9.016], [6.127, 2.892, 8.57], [3.434, 6.524, 6.181], [4.362, 6.984, 10.354], [3.928, 3.719, 7.518], [5.436, 10.142, 5.786], [4.317, 1.161, 7.735], [8.194, 6.815, 6.654], [3.628, 3.622, 5.929], [8.135, 2.38, 7.245], [6.676, 4.57, 15.514], [0.884, 2.815, 6.513], [3.536, 6.479, 7.791], [10.233, 1.379, 9.631], [1.424, 10.497, 6.592], [8.848, 4.271, 8.758], [2.868, 0.084, 5.856], [5.616, 8.594, 6.35], [8.025, 4.41, 11.224], [0.703, 9.109, 6.273], [9.939, 8.516, 14.276], [5.487, 5.152, 11.875], [4.746, 10.299, 9.901], [10.112, 3.799, 6.424], [4.342, 2.434, 10.094], [3.359, 6.253, 9.348], [1.507, 2.741, 8.029], [4.749, 7.7, 12.98], [8.562, 7.955, 12.08], [4.964, 0.861, 13.352], [2.306, 5.287, 9.896], [1.869, 6.627, 14.952], [4.826, 5.37, 17.3], [10.401, 0.526, 21.637], [8.654, 9.91, 21.35], [10.319, 8.308, 18.718], [6.902, 9.588, 23.162], [8.652, 7.186, 21.158], [8.649, 1.936, 21.15], [10.37, 4.539, 17.515], [8.812, 1.482, 17.43], [1.272, 3.198, 16.781], [5.15, 8.44, 22.739], [10.249, 5.86, 19.406], [5.33, 0.233, 17.605], [1.65, 8.442, 22.742], [1.65, 4.663, 21.352], [3.41, 0.654, 19.522], [5.15, 9.911, 21.347], [8.65, 3.187, 22.736], [8.368, 3.972, 18.058], [8.651, 4.661, 21.35], [4.083, 3.963, 15.222], [8.558, 7.066, 18.808], [3.402, 1.895, 23.106], [3.405, 7.146, 23.115], [10.715, 3.279, 19.101], [6.901, 5.775, 21.641], [8.372, 1.762, 14.742], [9.435, 10.013, 18.019], [2.205, 8.232, 17.66], [5.148, 4.662, 21.351], [6.897, 7.147, 23.11], [6.9, 1.895, 23.104], [3.298, 6.102, 19.563], [9.427, 2.297, 12.19], [5.147, 7.187, 21.155], [3.99, 1.106, 14.61], [5.148, 1.936, 21.15], [10.397, 1.894, 23.109], [1.65, 9.912, 21.35], [3.4, 0.526, 21.635], [1.647, 7.189, 21.16], [2.228, 9.306, 14.665], [8.857, 2.394, 19.22], [8.652, 8.439, 22.741], [7.98, 6.149, 15.463], [3.399, 9.588, 23.162], [1.647, 1.939, 21.152], [5.149, 3.187, 22.736], [10.402, 9.586, 23.166], [10.398, 7.144, 23.118], [1.51, 6.948, 19.008], [10.4, 5.777, 21.644], [1.914, 2.171, 18.726], [1.649, 3.189, 22.738], [6.902, 0.524, 21.634], [3.399, 5.777, 21.643], [6.414, 9.028, 17.096], [10.262, 0.724, 19.438], [5.827, 2.872, 17.094], [7.002, 1.412, 19.484], [7.825, 2.842, 16.283], [5.146, 6.449, 18.896], [5.137, 1.798, 18.864], [6.9, 4.335, 23.164], [4.979, 8.309, 18.459], [8.064, 9.774, 16.271], [3.571, 3.117, 18.788], [6.975, 5.966, 19.573], [10.4, 4.334, 23.166], [2.15, 0.643, 15.244], [3.398, 4.335, 23.166], [1.183, 4.033, 13.693], [9.308, 4.113, 15.672], [3.504, 9.716, 17.987], [0.736, 7.922, 16.12], [7.012, 7.564, 14.373], [2.357, 0.815, 17.208], [0.48, 1.212, 14.369], [10.662, 9.951, 16.408], [1.304, 5.078, 11.896], [10.02, 2.916, 13.958], [2.204, 4.638, 15.478], [3.061, 6.035, 12.475], [2.355, 7.729, 13.496], [7.818, 8.969, 18.734], [9.513, 6.541, 16.824], [9.17, 6.036, 13.814], [6.385, 3.45, 11.519], [5.06, 8.677, 15.58], [9.348, 10.442, 14.875], [7.077, 7.034, 17.179]]}, "run_times": ["melt and quench of 2 cells with the learned potential PET-MAD, 64 runs (164 atoms): 2,557 to 7,213 s each on 4 vCPUs (AMD EPYC, Intel Xeon).", "r²SCAN relaxation, 128 runs (164 atoms): 101 to 719 s each on 16 vCPUs (AMD EPYC, Intel Xeon).", "HSE06 single point, 4 runs (164 atoms): 594 to 761 s each on 16 vCPUs (AMD EPYC, Intel Xeon)."]}